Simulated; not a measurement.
{"formula": "La3Pd3Si", "space_group": "C2/m", "property": "relaxed structure and formation energy", "method": {"name": "r²SCAN", "program": "dft", "known_error": "On alloys and other crystals with few anions or none in our tests, it missed measured formation enthalpies by 0.05 eV per atom and volumes by 1.5% on average. Its competing phases and elements may have used any of our builds. Put on one zero, their energies agreed within 0.13 meV per atom in nine of ten, but about one magnetic run in fifty ended in another state."}, "notes": ["A learned potential took the relaxation's first steps, and DFT finished it. No distortion of lower symmetry was looked for, except any that an order of spins or orbitals brings, so the crystal may be unstable against one.", "The hull is built from a list of measured and predicted phases of these elements, in the same method. Most of those were relaxed by a learned potential and then loosely by DFT, which in a few left the potential's cell as it was.", "In our tests the cohesive energies of 22 transition metals missed by 0.4 eV per atom on average, and a compound carries its elements' errors in proportion.", "The states at the Fermi level are averaged over about 0.1 eV.", "A label such as La1 counts that element's sites, in the structure's order.", "The formation energy is relative to double hcp La, fcc Pd (ferromagnetic in r²SCAN, unlike the real metal; the moments lower that metal by about 10 meV per Pd atom) and diamond Si.", "Our list of phases has no other structure of this formula, so none was compared."], "structure": {"cell": {"a": 11.203, "b": 4.166, "c": 15.274, "beta": 108.52}, "sites": [["La", "4i", 0.0213, 0, 0.3858], ["La", "4i", 0.1007, 0, 0.9227], ["La", "4i", 0.2403, 0, 0.2322], ["Pd", "4i", 0.3147, 0, 0.4667], ["Pd", "4i", 0.3791, 0, 0.9255], ["Pd", "4i", 0.4665, 0, 0.7609], ["Si", "4i", 0.255, 0, 0.614]], "relaxed_in": "r²SCAN", "before_relaxation": {"source": "a calculated one from the Alexandria database", "space_group": "C2/m", "cell": {"a": 11.136, "b": 4.181, "c": 15.339, "beta": 108.24}, "sites": [["La", "4i", 0.0208, 0, 0.3861], ["La", "4i", 0.1007, 0, 0.9228], ["La", "4i", 0.2419, 0, 0.2334], ["Pd", "4i", 0.3197, 0, 0.4668], ["Pd", "4i", 0.3785, 0, 0.9251], ["Pd", "4i", 0.4659, 0, 0.7606], ["Si", "4i", 0.2568, 0, 0.6142]]}}, "values": {"formation_energy_eV_per_atom": -0.849, "energy_above_hull_meV_per_atom": 59, "cohesive_energy_eV_per_atom": 4.96, "band_gap_eV": 0.0, "states_at_fermi_level_per_eV_per_atom": 0.67, "unenhanced_sommerfeld_coefficient_mJ_per_K2_per_mol_of_atoms": 1.57, "density_g_per_cm3": 7.51, "volume_Å3_per_atom": 24.14, "magnetic_order": "none", "dimensions_of_bonding": 3, "is_polar": false, "nearest_neighbours_Å": {"Pd–Si": 2.42, "Pd–Pd": 2.9, "La–Pd": 3.07, "La–Si": 3.1}, "neighbours": {"La1": "7 Pd (5 at 3.09 to 3.19 and 2 at 3.61 Å), 4 Si (1 at 3.10, 2 at 3.26 and 1 at 3.63 Å) and 4 La (1 at 3.67, 2 at 3.88 and 1 at 3.90 Å)", "La2": "7 Pd at 3.07 to 3.25 Å and 6 La at 3.75 to 4.01 Å", "La3": "2 Si at 3.13 Å, 6 Pd (4 at 3.14, 1 at 3.25 and 1 at 3.41 Å) and 6 La at 3.80 to 3.97 Å", "Pd1": "3 Si (2 at 2.42 and 1 at 2.54 Å), 2 Pd at 2.90 Å and 6 La at 3.12 to 3.61 Å", "Pd2": "2 Pd at 2.93 and 2.97 Å and 7 La at 3.07 to 3.25 Å", "Pd3": "1 Si at 2.70 Å, 1 Pd at 2.97 Å and 7 La at 3.09 to 3.25 Å", "Si": "4 Pd (2 at 2.42, 1 at 2.54 and 1 at 2.70 Å) and 5 La (1 at 3.10, 2 at 3.13 and 2 at 3.26 Å) [1 more La at 3.63 Å]"}, "lowest_mixture_of_other_formulas": [{"formula": "LaPd", "space_group": "Cmcm", "share_of_atoms": 0.571, "formation_energy_eV_per_atom": -0.844, "structure_is_from": "the Materials Project"}, {"formula": "LaPdSi", "space_group": "P2_1/c", "share_of_atoms": 0.429, "formation_energy_eV_per_atom": -0.994, "structure_is_from": "the Materials Project"}], "energy_above_that_mixture_meV_per_atom": 59}, "notes_on_the_results": {"notes": ["No lower state came from starting with parallel or opposed spins."]}, "run_times": {"relaxation_and_ground_state": ["The learned potential PET-MAD, first guess at the structure, which DFT may not use (14 atoms): 12 s on 4 vCPUs (Intel Xeon).", "r²SCAN single point, 3 runs (14 atoms): from 33 s (120 k-points, light settings) to 49 s (36 k-points, spin-polarised) on 4 vCPUs (Intel Xeon), summing to 2.0 min.", "r²SCAN single point, 10 runs: from 13 s (14 atoms, 120 k-points, spin-polarised, light settings) to 1.8 min (28 atoms, 60 k-points, spin-polarised, light settings) on 16 vCPUs, summing to 6.1 min.", "r²SCAN relaxation (14 atoms, 120 k-points, 6 steps): 42 s on 16 vCPUs (Intel Xeon).", "r²SCAN single point with band energies (14 atoms, 144 k-points, bands at 225 k-points): 99 s on 16 vCPUs (Intel Xeon).", "Together these used 2.4 vCPU-hours."]}}